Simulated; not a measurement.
{"property": "formation energy and charge levels of a defect in a 2D semiconductor or insulator", "host": "monolayer MoTe₂ (2H)", "formula": "MoTe2", "defect": "an adatom of Lu", "symbol": "Lu_ad", "series": ["Adatoms on monolayer MoTe₂, with what is put in changing", "Monolayers with Lu as an adatom, with the host changing"], "method": "Plane-wave PAW DFT in our DFT code, on a free-standing monolayer that repeats only in its plane, with no symmetry and no vibrations. r²SCAN+rVV10 made 108 rough relaxations in a cell of 36 sites at one k-point, from different sites, remade bonds, random moves and net spins, and from the lowest neutral shapes among 120 relaxations in a learned potential. The search had no starts from the learned potential PET-MAD. In 3,051 other cases its starts gave a neutral form over 0.1 eV (4% of a typical gap) below the other first starts' in 1.0%, and such a form of another defect in 2.4%. That test covered only neutral states. r²SCAN+rVV10 relaxed the lowest few at each charge in the main cell of 108 sites at Γ, and HSE06, which has no dispersion here, relaxed the lowest few of those, and each charge's shape at the next. r²SCAN+rVV10 also tried HSE06's lowest. rev-vdW-DF2 relaxed only r²SCAN+rVV10's lowest, or failing that HSE06's. Each of these three functionals has its own lattice, which is held. Forces were brought under 0.025 eV/Å. The charges from −2 to +2 were tried. The screened hybrid is a single point on HSE06's structure. It is r²SCAN with a share of exact exchange that follows the sheet's calculated screening, from 5% at short range to 100% at long range. Spin–orbit coupling is only in the values that name it, which are single points with any moment along the normal. Each listed charge's lowest state in the main cell was tested by our DFT code's search for lower electronic states. A charged cell is corrected to a lone defect by our own form of the dielectric-slab correction (after Komsa and others, Phys. Rev. X 4, 031044), with r²SCAN+rVV10's static polarisabilities and the far atoms' potentials.", "lab_check_and_known_error": "This kind missed its lab check for levels, sites and ionisation energies, and passed it for the type of doping. The levels were measured by tunnelling in Mo and W dichalcogenides on substrates, while these sheets are free, and are themselves uncertain by 0.1 to 0.35 eV. With spin–orbit shifts added, HSE06's one-electron levels missed 21 measured depths by 0.30 eV on average (14% of the gap, against a mark of 10%), mostly by being shallower, and ordered 87% of clearly different pairs rightly. Its charge transition levels missed 12 by 0.29 eV (15%), the screened hybrid's by 0.27 (14%), and both ordered only 55% rightly. HSE06 had the measured type of doping in 24 of 26 cases, and the site, shape or spin in 10 of 14, some of them measured on thicker crystals, and two hosts' ionisation energies missed by 3% on average. Before doubtful measurements were set aside those were 25 of 29, 10 of 15 and, for three hosts, 6%. No formation energy was checked against a measurement. In r²SCAN+rVV10, and mostly in Mo and W dichalcogenides, a cell about twice as large moved formation energies and levels by 0.02 eV on average (under 1% of the mean energy or gap), though a shallow carrier's can move by 0.2. In that functional VASP repeated 49 formation energies to 0.02 eV on average (0.7% of their mean size), and 99 levels to under 0.01 eV (0.3% of the gap). In 59 cases from across this kind, a search with three times the starts found an HSE06 state that was over 0.1 eV lower (4% of a typical gap) at 10 of 195 charges, by up to 0.85 eV, though at none in a Mo or W dichalcogenide.", "definitions": "A defect counts as named while its guests stay near their sites and no other atom leaves its own by most of a bond. Other defects of the same atoms, such as swaps, weren't searched in full. Charge transition levels are thermodynamic, between the lowest shapes and spins found at each charge, and include the weakly screened energy of charging a sheet in vacuum. Of the band gaps, only the screened hybrid's and G₀W₀'s have that energy too, so a level just beyond another method's edge (a negative depth) can be inside a free sheet's gap. The screened hybrid's depths can be a few tenths of an eV too large, as its gap is mostly wider than G₀W₀'s and lacks spin–orbit coupling. A substrate or a dielectric would narrow the gap, and make donors and acceptors shallower. A carrier spreads over the cell if its mean weight on the outer half of the atoms is over 60% of that on all. A charge that is only such a carrier isn't counted, and a method that doesn't hold a charge has no value for its levels. A defect that is positive at mid-gap acts as a donor, and one that is negative as an acceptor, while a neutral one may still be a deep trap. There two charges are given where a level lies within 0.1 eV, and a neutral defect's spread carrier counts as given up. The screening length is 2π times the in-plane polarisability. One-electron levels are Kohn–Sham eigenvalues above that method's valence band, aligned by the far atoms with no charge correction. They're among the ten bands on either side of the last filled one, less those that spread over the cell. Without spin or spin–orbit coupling each holds two electrons. HSE06's solid reservoirs have r²SCAN+rVV10's cells, which are scaled to its own minimum unless they hold layers, chains or molecules. In a limit that is rich in one of the host's elements, the monolayer sets the other's, and no further compound is considered. A method in which the monolayer is unstable against its elements has no such limits. Heights count from the bent sheet, and nearest atoms are in Å from the defect's middle, with z along the normal. Moments are Hirshfeld's. A small v is a vacancy.", "notes": ["Lu_ad(+1) has its shortest bond at 3.01 Å in r²SCAN+rVV10, which has dispersion, against HSE06's 3.14.", "Lu_ad(0) has opposed moments in HSE06, which favours them, so it may be a broken-symmetry stand-in for the true spin state. Its largest moment is 0.8 μB there, and 0.7 in r²SCAN+rVV10.", "Lu_ad(-1) has another spin within 0.05 eV in HSE06, so its spin is undecided.", "Lu_ad(-1) has opposed moments in HSE06, which favours them, so it may be a broken-symmetry stand-in for the true spin state. Its largest moment is 0.8 μB there, and 0.7 in r²SCAN+rVV10.", "Lu_ad(-1) has its shortest bond at 2.91 Å in r²SCAN+rVV10, which has dispersion, against HSE06's 3.04.", "In HSE06 the level to the charge -2 lies well inside the conduction band, and isn't listed.", "In HSE06 the charge -1 is stable over less than 0.15 eV, which is within the method's error."], "host_values": {"lattice_constants_Å": {"HSE06": [3.512], "r²SCAN+rVV10": [3.54], "rev-vdW-DF2": [3.538]}, "bonds_in_HSE06_Å": {"Mo–Te": [2.7]}, "band_gap_eV": {"HSE06": 1.57, "screened hybrid": 1.9, "r²SCAN+rVV10": 1.17, "rev-vdW-DF2": 1.11, "r²SCAN+rVV10 with spin–orbit coupling": 1.04, "G₀W₀ from r²SCAN, on HSE06's structure": 1.67}, "valence_band_from_the_vacuum_eV": {"HSE06": -5.22, "screened hybrid": -5.4, "r²SCAN+rVV10": -5.08, "rev-vdW-DF2": -5.08, "r²SCAN+rVV10 with spin–orbit coupling": -4.95}, "static_screening_length_in_r²SCAN+rVV10_Å": 67.6, "carriers_trapped_by_the_perfect_sheet": {"about": "In the same cells and methods, the sheet with no defect was searched for a pair of holes or of electrons that traps itself, from joined atoms and broken bonds, and in HSE06 for a single carrier, from a few distortions. A positive depth means that they are lower trapped than in the band, and a negative one that the state is metastable. No barrier to trapping was calculated, and none of this was checked against a measurement.", "states": [{"carriers": "an electron", "structure_in_HSE06": "No bond is made or broken. The largest moment is 0.78 μB, on Mo.", "transition": "(0/-1)", "below_the_conduction_band_eV": {"HSE06": -0.06, "screened hybrid": 0.02}}, {"carriers": "two electrons", "structure_in_HSE06": "No bond is made or broken. The largest moment is 0.80 μB, on Mo.", "transition": "(0/-2)", "below_the_conduction_band_eV": {"HSE06": -0.33, "screened hybrid": -0.24}}]}, "formation_energy_eV_per_formula_unit": {"HSE06": -1.0, "r²SCAN+rVV10": -0.66, "rev-vdW-DF2": -0.53}}, "formation_energy_when_neutral_eV": {"from hcp Lu": {"HSE06": 2.4, "r²SCAN+rVV10": 2.69, "rev-vdW-DF2": 2.44}}, "energy_released_as_the_free_neutral_atom_joins_the_sheet_eV": {"HSE06": 1.59, "r²SCAN+rVV10": 1.88, "rev-vdW-DF2": 1.75}, "charge_with_the_Fermi_level_at_mid_gap": {"HSE06": "+1 or 0", "screened hybrid": "+1", "r²SCAN+rVV10": "+1", "rev-vdW-DF2": "+1"}, "charges_stable_within_the_gap": {"HSE06": [1, 0, -1], "screened hybrid": [2, 1, 0, -1]}, "charge_transition_levels": [{"transition": "(+2/+1)", "from_the_vacuum_eV": {"HSE06": -5.27, "screened hybrid": -5.11, "r²SCAN+rVV10": -5.16, "rev-vdW-DF2": -5.45, "r²SCAN+rVV10 with spin–orbit coupling": -5.13}, "above_the_valence_band_eV": {"HSE06": -0.06, "screened hybrid": 0.29, "r²SCAN+rVV10": -0.08, "rev-vdW-DF2": -0.37, "r²SCAN+rVV10 with spin–orbit coupling": -0.19}, "below_the_conduction_band_eV": {"HSE06": 1.62, "screened hybrid": 1.61, "r²SCAN+rVV10": 1.25, "rev-vdW-DF2": 1.47, "r²SCAN+rVV10 with spin–orbit coupling": 1.22}}, {"transition": "(+1/0)", "from_the_vacuum_eV": {"HSE06": -4.33, "screened hybrid": -4.3, "r²SCAN+rVV10": -4.34, "rev-vdW-DF2": -4.35, "r²SCAN+rVV10 with spin–orbit coupling": -4.32}, "above_the_valence_band_eV": {"HSE06": 0.88, "screened hybrid": 1.1, "r²SCAN+rVV10": 0.74, "rev-vdW-DF2": 0.73, "r²SCAN+rVV10 with spin–orbit coupling": 0.62}, "below_the_conduction_band_eV": {"HSE06": 0.69, "screened hybrid": 0.81, "r²SCAN+rVV10": 0.44, "rev-vdW-DF2": 0.38, "r²SCAN+rVV10 with spin–orbit coupling": 0.42}}, {"transition": "(0/-1)", "from_the_vacuum_eV": {"HSE06": -3.77, "screened hybrid": -3.71, "r²SCAN+rVV10": -3.78, "rev-vdW-DF2": -3.77, "r²SCAN+rVV10 with spin–orbit coupling": -3.77}, "above_the_valence_band_eV": {"HSE06": 1.45, "screened hybrid": 1.69, "r²SCAN+rVV10": 1.3, "rev-vdW-DF2": 1.31, "r²SCAN+rVV10 with spin–orbit coupling": 1.18}, "below_the_conduction_band_eV": {"HSE06": 0.12, "screened hybrid": 0.22, "r²SCAN+rVV10": -0.12, "rev-vdW-DF2": -0.2, "r²SCAN+rVV10 with spin–orbit coupling": -0.14}, "notes_on_the_results": {"caution": ["In HSE06 and the screened hybrid the perfect sheet's own level for trapped electrons is deeper than this one or within 0.2 eV of it, so in this step the defect holds them little better, if at all."]}}], "agreement_of_the_methods": "HSE06, r²SCAN+rVV10 and rev-vdW-DF2 agree on the sign of the formation energy from the elements, and span 0.29 eV, or 11% of the largest. HSE06, screened hybrid, r²SCAN+rVV10 and rev-vdW-DF2 agree on its charge at mid-gap, though a level lies close to there. From the vacuum, the 4 functionals' (+2/+1) levels span 0.34 eV, or 22% of HSE06's gap. From the vacuum, the 4 functionals' (+1/0) levels span 0.05 eV, or 3% of HSE06's gap. From the vacuum, the 4 functionals' (0/-1) levels span 0.07 eV, or 4% of HSE06's gap.", "states": [{"charge": 2, "method": "HSE06", "net_spin_μB": 1, "structure": "One Lu lies 2.03 Å beyond the sheet's outer plane of atoms, in line with a site of Mo along the normal, with 3 Te at 2.95 (×2) and 2.96 Å and 1 Mo at 3.73 Å.", "largest_moments_μB": ["Lu 0.63"], "Bader_charges_e": ["Lu +1.39"], "one_electron_levels_in_the_gap_eV": {"HSE06": ["0.23: up, filled, 56% on Lu, 24% on Te, 21% on Mo", "1.22 (×2): up, empty, 39% on Lu, 33% on Mo, 28% on Te", "1.45: up, empty, 83% on Mo, 15% on Te", "1.50 (×2): up, empty, 46% on Mo, 31% on Te, 23% on Lu", "1.04: down, empty, 37% on Lu, 35% on Mo, 28% on Te", "1.35 (×2): down, empty, 39% on Mo, 31% on Te, 30% on Lu"], "r²SCAN+rVV10 with spin–orbit coupling": ["0.13: filled", "0.69: empty", "0.75 (×2): empty", "0.83: empty", "0.90 (×2): empty", "0.93: empty", "0.98: empty"]}, "charge_correction_eV": 2.95, "nearest_atoms": ["Lu 0.00 0.00 3.89", "Te 1.84 -1.05 1.85", "Te -1.85 -1.05 1.85", "Te -0.01 2.14 1.85", "Mo -0.01 0.01 0.16"]}, {"charge": 1, "method": "HSE06", "net_spin_μB": 0, "structure": "One Lu lies 2.33 Å beyond the sheet's outer plane of atoms, in line with a site of Mo along the normal, with 3 Te at 3.14 Å and 1 Mo at 4.03 Å.", "Bader_charges_e": ["Lu +1.00"], "one_electron_levels_in_the_gap_eV": {"HSE06": ["0.47: filled, 55% on Lu, 24% on Te, 21% on Mo", "1.57 (×2): empty, 46% on Mo, 35% on Te, 19% on Lu"], "r²SCAN+rVV10 with spin–orbit coupling": ["0.39: filled", "0.44: filled", "1.01 (×2): empty"]}, "charge_correction_eV": 0.76, "nearest_atoms": ["Lu 0.00 0.00 4.17", "Te 0.00 2.11 1.85", "Te 1.82 -1.05 1.85", "Te -1.83 -1.05 1.85", "Mo 0.00 0.00 0.14"], "next_states_found": [{"higher_by_eV": {"HSE06": 0.24}, "net_spin_μB": 0, "structure": "One Lu lies 2.47 Å beyond the sheet's outer plane of atoms, in a hollow, with 3 Te at 3.23 (×2) and 3.24 Å."}, {"higher_by_eV": {"HSE06": 0.29}, "net_spin_μB": 2, "structure": "One Lu lies 2.04 Å beyond the sheet's outer plane of atoms, in line with a site of Mo along the normal, with 3 Te at 2.86 and 2.97 (×2) Å and 1 Mo at 3.76 Å."}]}, {"charge": 0, "method": "HSE06", "net_spin_μB": 1, "structure": "One Lu lies 2.23 Å beyond the sheet's outer plane of atoms, in line with a site of Mo along the normal, with 3 Te at 3.04 and 3.13 (×2) Å and 1 Mo at 3.93 Å.", "largest_moments_μB": ["Mo 0.78", "Mo 0.77", "Mo -0.46", "Mo -0.09", "Mo -0.09", "Mo -0.08", "Mo -0.08"], "Bader_charges_e": ["Lu +0.95"], "one_electron_levels_in_the_gap_eV": {"HSE06": ["0.53 (×2): up, filled, 44% on Mo, 29% on Lu, 27% on Te", "0.13: down, filled, 70% on Mo, 29% on Te", "0.54: down, filled, 55% on Lu, 23% on Te, 22% on Mo", "1.49: down, empty, 72% on Mo, 21% on Te, 7% on Lu"], "r²SCAN+rVV10 with spin–orbit coupling": ["0.44: filled", "0.49: filled", "0.62: filled"]}, "nearest_atoms": ["Lu 0.00 0.00 4.08", "Te 1.71 -0.99 1.77", "Te -0.15 2.20 1.86", "Te -1.98 -0.97 1.86", "Mo -0.17 0.10 0.15"], "next_states_found": [{"higher_by_eV": {"HSE06": 0.21}, "net_spin_μB": 1, "structure": "One Lu lies 2.33 Å beyond the sheet's outer plane of atoms, in a hollow, with 3 Te at 3.07 and 3.20 (×2) Å. Its moments are opposed (a broken-symmetry state), so this isn't a true gap between multiplets."}, {"higher_by_eV": {"HSE06": 0.22}, "net_spin_μB": 3, "structure": "One Lu lies 1.91 Å beyond the sheet's outer plane of atoms, in line with a site of Mo along the normal, with 3 Te at 2.90 (×2) and 2.96 Å and 1 Mo at 3.64 Å. Its moments are opposed (a broken-symmetry state), so this isn't a true gap between multiplets."}]}, {"charge": -1, "method": "HSE06", "net_spin_μB": 0, "structure": "One Lu lies 2.15 Å beyond the sheet's outer plane of atoms, in line with a site of Mo along the normal, with 3 Te at 3.04 (×2) and 3.12 Å and 1 Mo at 3.86 Å.", "largest_moments_μB": ["Mo -0.80", "Mo 0.80", "Mo -0.79", "Mo 0.79", "Mo 0.49", "Mo -0.49", "Mo -0.10"], "Bader_charges_e": ["Lu +0.89"], "one_electron_levels_in_the_gap_eV": {"HSE06": ["0.17: up, filled, 69% on Mo, 30% on Te", "0.56 (×2): up, filled, 44% on Mo, 29% on Lu, 27% on Te", "1.51: up, empty, 72% on Mo, 21% on Te, 7% on Lu", "0.17: down, filled, 69% on Mo, 30% on Te", "0.56 (×2): down, filled, 44% on Mo, 29% on Lu, 27% on Te", "1.51: down, empty, 72% on Mo, 21% on Te, 7% on Lu"], "r²SCAN+rVV10 with spin–orbit coupling": ["0.09 (×2): filled", "0.30: filled", "0.59 (×2): filled", "0.67: filled", "1.03 (×2): empty"]}, "charge_correction_eV": 0.63, "nearest_atoms": ["Lu 0.00 0.00 3.99", "Te 1.87 -0.90 1.78", "Te -1.87 -0.90 1.78", "Te 0.00 2.27 1.86", "Mo 0.00 0.18 0.14"], "next_states_found": [{"higher_by_eV": {"HSE06": 0.03}, "net_spin_μB": 2, "structure": "One Lu lies 2.15 Å beyond the sheet's outer plane of atoms, in line with a site of Mo along the normal, with 3 Te at 3.04 (×2) and 3.12 Å and 1 Mo at 3.86 Å. Its moments are opposed (a broken-symmetry state), so this isn't a true gap between multiplets."}, {"higher_by_eV": {"HSE06": 0.13}, "net_spin_μB": 4, "structure": "One Lu lies 1.84 Å beyond the sheet's outer plane of atoms, in line with a site of Mo along the normal, with 3 Te at 2.88 (×2) and 2.93 Å and 1 Mo at 3.57 Å. Its moments are opposed (a broken-symmetry state), so this isn't a true gap between multiplets."}]}], "lowest_neutral_shapes_of_the_search": [{"method": "r²SCAN+rVV10, roughly, in the small cell", "above_the_lowest_eV": 0.0, "net_spin_μB": 1, "structure": "One Lu lies 2.09 Å beyond the sheet's outer plane of atoms, in line with a site of Mo along the normal, with 3 Te at 2.97, 3.02 and 3.04 Å and 1 Mo at 3.82 Å."}, {"method": "r²SCAN+rVV10, roughly, in the small cell", "above_the_lowest_eV": 0.24, "net_spin_μB": 1, "structure": "One Lu lies 2.08 Å beyond the sheet's outer plane of atoms, in a hollow, with 3 Te at 2.94 (×2) and 3.08 Å."}, {"method": "r²SCAN+rVV10, roughly, in the small cell", "above_the_lowest_eV": 0.71, "net_spin_μB": 5, "structure": "One Lu lies 1.77 Å beyond the sheet's outer plane of atoms, in a hollow, with 3 Te at 2.82 and 2.84 (×2) Å."}], "run_times": ["r²SCAN+rVV10 single point in our DFT code (36 atoms): 14 s on 4 vCPUs (AMD EPYC).", "r²SCAN+rVV10 rough relaxations of the search, up to eight in turn, in our DFT code, 23 runs (37 atoms): 60 to 8,608 s each on 4 vCPUs (AMD EPYC 9755).", "relaxations with a learned potential, and not DFT (37 atoms): 9 s on one shared H100.", "r²SCAN+rVV10 single point in our DFT code, 7 runs (108 to 109 atoms): 43 to 989 s each on 16 vCPUs (AMD EPYC, AMD EPYC 9755).", "r²SCAN+rVV10 relaxation in our DFT code, 23 runs (109 atoms): 154 to 2,854 s each on 16 vCPUs (AMD EPYC 9755, Intel Xeon 6975P-C).", "HSE06 single point in our DFT code (108 atoms): 14 s on one H100.", "HSE06 relaxation in our DFT code, 29 runs (109 atoms): 14 to 61 s each on one H100.", "HSE06 search for a lower electronic state in our DFT code, 6 runs (109 atoms): 48 to 74 s each on one H100.", "r²SCAN+rVV10 search for a lower electronic state in our DFT code, 5 runs (109 atoms): 697 to 8,024 s each on 16 vCPUs (AMD EPYC 9755, Intel Xeon 6975P-C).", "screened hybrid single point in our DFT code (108 atoms): 31 s on one H200.", "screened hybrid single point with a search for a lower electronic state in our DFT code, 5 runs (109 atoms): 56 to 257 s each on one H100.", "rev-vdW-DF2 single point in our DFT code (108 atoms): 26 s on 16 vCPUs (AMD EPYC).", "rev-vdW-DF2 relaxation with a search for a lower electronic state in our DFT code, 5 runs (109 atoms): 440 to 1,016 s each on 16 vCPUs (AMD EPYC 9755, Intel Xeon 6975P-C).", "r²SCAN+rVV10 spin–orbit single point in our DFT code (108 atoms): 15 s on one H200.", "r²SCAN+rVV10 spin–orbit single point with a search for a lower electronic state in our DFT code, 5 runs (109 atoms): 59 to 123 s each on one H100."]}